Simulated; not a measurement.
{"formula": "Zr4Fe4Si7", "space_group": "I4/mmm", "property": "Raman spectrum", "method": {"name": "harmonic modes at Γ, from force constants by displacements in r²SCAN", "program": "The DFT code, with our own scripts for the modes and their symmetries", "known_error": "In our tests on 8 metals, half of 23 measured Raman lines were met within 2.1%, but three were 13 to 15% off."}, "notes": ["Only a few kinds of bond are examined in naming a mode's motion, so it may also stretch others.", "The lines' areas aren't calculated.", "Scattering by magnons is left out.", "The k-points can move a metal's low modes far: in our tests a denser mesh raised one by half in one metal, and made a large imaginary one real in another.", "The remaining notes are on the crystal's structure and ground state.", "r²SCAN can give a metal moments that are too large, or that the real one lacks, and can choose the wrong order."], "caution": "Some of these results are doubtful; see the notes after them.", "structure": {"cell": {"a": 13.122, "c": 4.996}, "sites": [["Zr", "8h", 0.3632, 0.3632, 0], ["Zr", "8i", 0.1973, 0, 0], ["Fe", "16k", 0.1478, 0.6478, 0.25], ["Si", "4e", 0, 0, 0.2489], ["Si", "8h", 0.2103, 0.2103, 0], ["Si", "8i", 0.4098, 0, 0], ["Si", "8j", 0.201, 0.5, 0]], "relaxed_in": "r²SCAN", "starting_structure": "a measured one from the Crystallography Open Database"}, "values": {"lines_allowed_by_symmetry": 29, "strongest_line_cm-1": null, "strongest_line_percent_of_area": null, "strongest_line_efficiency_1e-9_per_cm_per_sr": null, "total_efficiency_1e-9_per_cm_per_sr": null, "lines": [{"frequency_cm-1": 123, "symmetry": "Eg", "kinetic_energy_and_motion": "Zr 61%, Si 21%, Fe 17%"}, {"frequency_cm-1": 125, "symmetry": "B1g", "kinetic_energy_and_motion": "Zr 65%, Si 20%"}, {"frequency_cm-1": 159, "symmetry": "Eg", "kinetic_energy_and_motion": "Si 55%, Fe 28%, Zr 17%"}, {"frequency_cm-1": 161, "symmetry": "A1g", "kinetic_energy_and_motion": "Zr 95%"}, {"frequency_cm-1": 167, "symmetry": "B2g", "kinetic_energy_and_motion": "Zr 74%, Si 16%"}, {"frequency_cm-1": 173, "symmetry": "Eg", "kinetic_energy_and_motion": "Si 52%, Zr 37%"}, {"frequency_cm-1": 182, "symmetry": "B1g", "kinetic_energy_and_motion": "Zr 92%"}, {"frequency_cm-1": 186, "symmetry": "A1g", "kinetic_energy_and_motion": "Zr 97%"}, {"frequency_cm-1": 187, "symmetry": "B2g", "kinetic_energy_and_motion": "Zr 98%"}, {"frequency_cm-1": 194, "symmetry": "Eg", "kinetic_energy_and_motion": "Fe 55%, Zr 25%, Si 21%"}, {"frequency_cm-1": 219, "symmetry": "B2g", "kinetic_energy_and_motion": "Fe 60%, Si 23%, Zr 17%"}, {"frequency_cm-1": 223, "symmetry": "B1g", "kinetic_energy_and_motion": "Fe 73%, Zr 21%"}, {"frequency_cm-1": 232, "symmetry": "Eg", "kinetic_energy_and_motion": "Fe 51%, Zr 31%, Si 17%"}, {"frequency_cm-1": 241, "symmetry": "Eg", "kinetic_energy_and_motion": "Fe 71%, Si 21%"}, {"frequency_cm-1": 257, "symmetry": "B1g", "kinetic_energy_and_motion": "Fe 62%, Si 24%"}, {"frequency_cm-1": 265, "symmetry": "A1g", "kinetic_energy_and_motion": "Fe 79%, Si 19%"}, {"frequency_cm-1": 285, "symmetry": "A1g", "kinetic_energy_and_motion": "Si 99%"}, {"frequency_cm-1": 302, "symmetry": "Eg", "kinetic_energy_and_motion": "Si 74%, Fe 18%; stretches Fe–Si"}, {"frequency_cm-1": 311, "symmetry": "B1g", "kinetic_energy_and_motion": "Si 59%, Fe 35%"}, {"frequency_cm-1": 317, "symmetry": "B2g", "kinetic_energy_and_motion": "Si 88%; stretches Fe–Si"}, {"frequency_cm-1": 323, "symmetry": "Eg", "kinetic_energy_and_motion": "Si 89%"}, {"frequency_cm-1": 338, "symmetry": "Eg", "kinetic_energy_and_motion": "Si 50%, Fe 45%; stretches Fe–Si"}, {"frequency_cm-1": 349, "symmetry": "B2g", "kinetic_energy_and_motion": "Si 89%; stretches Fe–Si"}, {"frequency_cm-1": 350, "symmetry": "A1g", "kinetic_energy_and_motion": "Si 82%, Fe 16%"}, {"frequency_cm-1": 385, "symmetry": "B2g", "kinetic_energy_and_motion": "Si 82%, Fe 17%; stretches Fe–Si"}, {"frequency_cm-1": 388, "symmetry": "A1g", "kinetic_energy_and_motion": "Si 98%; stretches Si–Si"}, {"frequency_cm-1": 403, "symmetry": "B1g", "kinetic_energy_and_motion": "Si 89%; stretches Fe–Si"}, {"frequency_cm-1": 440, "symmetry": "B1g", "kinetic_energy_and_motion": "Si 96%; stretches Si–Si"}, {"frequency_cm-1": 455, "symmetry": "A1g", "kinetic_energy_and_motion": "Si 95%; stretches Si–Si"}], "optical_modes_by_where_symmetry_allows_them": {"Raman": "7A1g + 7B1g + 6B2g + 9Eg", "infrared": "7A2u + 13Eu", "neither Raman nor infrared": "A1u + 7A2g + 4B1u + 4B2u"}}, "ground_state": {"method": "r²SCAN", "program": "dft", "energy_above_hull_meV_per_atom": 0, "magnetic_order": "antiferromagnetic"}, "notes_on_the_results": {"notes": ["In r²SCAN the crystal has no gap, so any laser would be in resonance.", "A separate calculation of its harmonic spectrum, by frozen waves, found no imaginary mode at its own wavevectors."]}, "run_times": {"this_property": ["r²SCAN finite-difference Γ-point phonons with their ground state (60 atoms, 108 k-points, spin-polarised): 6.0 h on 16 vCPUs (AMD EPYC)."]}}